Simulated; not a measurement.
{"formula": "Sm2O2(CN2)", "space_group": "P-3m1", "property": "point defect", "of": {"defect": "interstitial Sm"}, "method": {"name": "r²SCAN supercell at one k-point, searched from several starting structures in PBEsol, relaxed in VASP, given its energies by single points in our DFT code, corrected for its size, and set against HSE06's band edges, with the 4f electrons of Sm held in the core, as many as Sm³⁺ has", "program": "VASP 6.6.1 for the supercells' structures, with our DFT code for their energies, our DFT code for the band edges and the permittivity, and pydefect 0.10.1 for the correction", "known_error": "This sort of defect wasn't checked systematically, but donors' levels deeper than 0.1 eV were 0.4 eV from measured ones on average, and anion vacancies' 0.6 eV; any level at which the 4f shell of Sm gains or loses an electron is missing, and so is any charge that needs one; formation energies were 0.5 eV off for Schottky and Frenkel pairs, nearly all in halides, and a like calculation of neutral oxygen vacancies was 0.8 eV off. All those tests but the oxygen vacancies' had VASP's energies for the supercells, and not our DFT code's. The cells weren't relaxed again in our DFT code, which would usually change the energies only slightly. A capture's relaxation and emission peak are more sensitive to that."}, "notes": ["Charges from +3 to −3 were calculated, in a supercell of 63 atoms whose images lie 10.6 Å apart. There, at one mean-value k-point, away from Γ, VASP relaxed 20 defect structures with PBEsol, and then, with r²SCAN, the best at each charge that the defect held. A relaxation stops, often at its first step in the second functional, once it is predicted to gain under 4 meV more in the first or 8 meV in the second, and that gain is counted. One that runs out of steps may have up to 50 meV left. The size correction (after Kumagai and Oba) uses a static permittivity of 10.5 to 12.1 by axis.", "Aligned by the mean electrostatic potential, HSE06's valence-band top lies 0.54 eV below r²SCAN's, and its conduction-band bottom 0.29 eV above r²SCAN's, whose gap is 4.22 eV with the supercell's settings. The 4f electrons of Sm are held in the core, so any band edge, level or trapping that they would bring is left out. Unless it is said below, a deep level stays put while those edges move, so its depth changes by that edge's shift.", "The remaining notes are on the crystal's structure and ground state.", "Sm is calculated as trivalent, with its 4f electrons held in the core, so their moment and levels are left out. Its PAW file is pslibrary's, regenerated with an added f projector that was set by agreement with VASP.", "Sm's empty 4f level may really lie below the conduction band, and narrow the gap.", "The gap in r²SCAN is usually too narrow, unless a real 4f level lies inside it."], "caution": "Some of these results are doubtful; see the notes after them.", "values": {"host_band_gap_eV": 5.05, "stable_charges": [3, 2, 1, 0, -1, -3], "further_charges_may_be_stable": true, "transition_levels": [{"charges": "+3/+2", "above_valence_band_eV": 2.72, "below_conduction_band_eV": 2.32}, {"charges": "+2/+1", "above_valence_band_eV": 2.77, "below_conduction_band_eV": 2.28}, {"charges": "+1/0", "above_valence_band_eV": 3.69, "below_conduction_band_eV": 1.36}, {"charges": "0/-1", "above_valence_band_eV": 4.18, "below_conduction_band_eV": 0.86}, {"charges": "-1/-3", "above_valence_band_eV": 4.43, "below_conduction_band_eV": 0.62}], "formation_energy_with_fermi_level_at_valence_band_top_eV": {"+3": -3.57, "+2": -0.84, "+1": 1.93, "0": 5.62, "-1": 9.8, "-2": 14.27, "-3": 18.66}, "formation_energy_with_fermi_level_in_mid_gap_eV": 4.01, "growth_for_these_energies": {"favours_the_defect": "most", "chemical_potentials_from_elements_at_0_K_eV": {"Sm": -2.3}, "in_equilibrium_with": ["elemental C", "solid Sm₂O₃ from the Materials Project", "solid SmN from the Materials Project"]}, "opposite_growth": {"chemical_potentials_from_elements_at_0_K_eV": {"Sm": -2.79}, "in_equilibrium_with": ["elemental C", "N₂ gas at 1000 K and 1 bar", "solid Sm₂O₃ from the Materials Project"], "adds_to_formation_energy_eV": 0.49}, "unpaired_electrons_outside_4f_shells": {"+3": 0, "+2": 1, "+1": 0, "0": 1, "-1": 0, "-3": 0}, "capture_of_a_carrier": {"charge_before": 2, "captures": "hole", "zero_phonon_line_eV": 2.72, "relaxation_energy_eV": 1.36, "mean_phonon_energy_meV": 32, "huang_rhys_factor": 43.1, "classical_barrier_to_nonradiative_capture_eV": 0.34, "emission_peak_if_radiative_eV": 1.36, "emission_width_at_300_K_eV": 0.66}}, "structure": {"cell": {"a": 3.828, "c": 8.269}, "sites": [["Sm", "2d", "1/3", "2/3", 0.3207], ["C", "1a", 0, 0, 0], ["O", "2d", "1/3", "2/3", 0.6031], ["N", "2c", 0, 0, 0.1485]], "relaxed_in": "r²SCAN", "starting_structure": "a calculated one from the Materials Project"}, "ground_state": {"method": "r²SCAN", "program": "our DFT code", "energy_above_hull_meV_per_atom": 0, "magnetic_order_without_4f_moments": "none"}, "notes_on_the_results": {"notes": ["The formation energies and levels are from single points in our DFT code with r²SCAN, at the same k-point, on the structures that VASP relaxed: the perfect cell's and the defect's at charges of +3, +2, +1, 0, −1, −2 and −3. The elements' energies are our DFT code's too, as the chemical potentials are. The structures, the spins, the orbitals that decide which states count and the relaxation that follows a capture are VASP's. So are r²SCAN's own gap and band edges above, and the energy by which the perfect crystal traps a carrier, which therefore compares only roughly with the energies here. Our DFT code holds the 4f electrons of Sm in the core too, with an f projector that was set by agreement with VASP.", "The level (−1/−3) takes more than one electron at once, but there the charge −2 lies 0.04 eV higher, so near that a negative U isn't shown.", "At a charge of +3, it has 1 O at 2.26 Å, 6 N at 2.46 to 2.73 Å and 3 C at 2.47 Å. At a charge of +2, with one unpaired electron and 54% of the atoms' spin on one Sm, it has 3 C at 2.42 Å, 6 N at 2.49 to 2.59 Å and 1 Sm at 3.11 Å. At a charge of +1, it has 5 N at 2.21 to 2.69 Å and 3 C at 2.47 to 2.50 Å. At a charge of 0, with one unpaired electron and 71% of the atoms' spin on one C and two N, it has 6 N at 2.27 to 2.72 Å and 3 C at 2.51 to 2.59 Å. At a charge of −1, it has 5 N at 2.24 to 2.71 Å and 3 C at 2.38 to 2.55 Å, and 2 C atoms have moved 0.7 to 0.9 Å off their sites.", "From its element at 0 K, whatever else that would form, it costs 2.30 eV less.", "At a charge of +2 the defect can capture a hole from the valence-band top, which frees 2.72 eV. The atoms then move, by 5.4 amu^½ Å in mass-weighted distance, and give 1.36 eV to phonons, so the emission peaks at 1.36 eV. Of that relaxation, 0.38 eV is the correction for the cell's size, mostly for the ions' polarisation beyond it. The motion and its forces are only those within the cell. By the forces that set off that motion, the phonons' mean energy is 32 meV, and so the Huang–Rhys factor is 43. That makes the band 0.49 eV wide at half its height in the cold, and 0.66 eV at 300 K. The two states' parabolas cross 0.34 eV up, which is the classical barrier to capture without light. Any error in HSE06's gap passes into these energies. Stiff modes rule the phonons' mean energy, so the Huang–Rhys factor is a lower bound. This isn't the light of a transition within Sm's own d or f shells, which wasn't calculated. The hole is taken from its band's edge, though by this method it first traps itself in this crystal, by 0.39 eV, which would lower the zero-phonon line by as much. In our tests in GaN, this method's emission peaks were 0.15 to 0.9 eV too low.", "N₂ and O₂ are taken as no richer than at 1000 K and 1 bar, and all else is at 0 K. With the Fermi level less than 1.19 eV above the valence-band top its energy is below zero, so it would form until it had pushed the Fermi level back.", "The size correction reaches 2.2 eV, so the energy at a charge of +3 is less sure. The charge +2 is stable by only 0.02 eV, which is within this method's error, so it may not be stable at all. Its structure at a charge of −3 isn't described here, and may differ by bonds that are broken or made. Each charge's spin was chosen at a k-point that splits degenerate levels, and in PBEsol unless another came close there, so a higher one may be the true one. Only its likeliest places were calculated, so a lower one may have been missed. Only the nearest neighbours are listed, so longer bonds may be left out. HSE06 often makes so wide a gap too narrow, by a few tenths of an eV or, in the widest, by over 2 eV, so levels may lie further from one edge or both than is given, and one just inside the true gap may be missed. The edges' error also passes into the formation energies of charged states, and of those with a shallow or localised carrier."]}, "run_times": {"this_property": ["Our DFT code, r²SCAN single point (7 atoms, 108 k-points): 4 s on 4 vCPUs (Intel Xeon).", "Our DFT code, HSE06 single point with band energies (7 atoms, 75 k-points, bands at 2 k-points): 15 s on 16 vCPUs (Intel Xeon).", "Our DFT code, r²SCAN single point with band energies (7 atoms, 243 k-points, bands at 4 k-points): 6 s on 4 vCPUs (Intel Xeon).", "Our DFT code, r²SCAN DFPT Γ-point phonons, permittivity and Born charges with their ground state (7 atoms, 108 k-points, 144-point k-mesh for the field's response in a reduced basis, 400-point k-mesh for the sum of the electric susceptibility): 2.1 min on 4 vCPUs (AMD EPYC).", "pydefect, finite-size charge corrections, 28 runs: 2 to 3 s each on 4 vCPUs, summing to 59 s.", "Our DFT code, r²SCAN single point, 8 runs (1 k-point): from 5 s (64 atoms, charged cell) to 11 s (64 atoms, spin-polarised, charged cell) on 16 vCPUs (Intel Xeon), summing to 63 s.", "Its runs, timed or not, include those on the perfect crystal, and any on an element, but not those behind its hull of competing phases."]}}